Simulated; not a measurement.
{"formula": "Y2CoSi3", "space_group": "P6/mmm", "property": "orbital make-up of the electronic states", "method": {"name": "r²SCAN, with Löwdin's projections of the states", "program": "our DFT code", "known_error": "In our tests on 61 crystals, our DFT code and VASP agreed within 0.05 eV on a centre and 1 point on a share nine times in ten, but another choice of orbitals often changes a share by 10 to 60% of itself, and typically moves a centre by 0.1 eV, or by 0.3 for an early metal's d and 0.7 for a metal's p."}, "notes": ["Our DFT code projects the states on free atoms' orbitals, made orthogonal by Löwdin's method, and our own script averages over energy, so counts and shares are approximate.", "A shell's centre is the mean energy of the middle 80% of its filled states, over all its element's atoms, and its marks are the means around their 10% and 90% points. Its count includes its share of the bonds, so a formally empty shell has one too.", "Energies are from the Fermi level, and states are counted down to −12 eV, or −17 for Y 4d and Si 3p. A shell may have gaps between its marks, so its centre is a mean and needn't be a level. Weight in a distant band can pull a mark far out, and the centre too.", "Densities of states are of both spins, and are converged to about 5%, except beside narrow peaks and in dips. Those at the Fermi level are averaged over about 0.1 eV, so beside a steep edge they take in its tail.", "The rest of the states lies in shells that aren't named, such as most elements' outer s, or in no orbital, as between the atoms. Most metals' empty p shells aren't projected on, so their neighbours' counts and shares take in part of that weight.", "The d shell of Y is wide enough to take in part of the neighbours' states, so its weight in the filled states and at the Fermi level can be too high.", "The remaining notes are on the crystal's structure and ground state.", "r²SCAN puts the magnetic metals Cr, Fe and Co too low in energy beside many of their compounds, so one that has been made can seem unstable, most of all where that element is among its competing phases."], "values": {"filled_shells": {"Y 4d": {"electrons_per_atom": 2.1, "centre_eV": -2.54, "lower_mark_eV": -7.6, "upper_mark_eV": -0.5}, "Co 3d": {"electrons_per_atom": 8.0, "centre_eV": -1.42, "lower_mark_eV": -3.0, "upper_mark_eV": -0.5}, "Si 3p": {"electrons_per_atom": 3.0, "centre_eV": -3.37, "lower_mark_eV": -7.1, "upper_mark_eV": -1.1}}, "states_at_the_fermi_level_per_eV_per_atom": 0.47, "mean_states_per_eV_per_atom_in_ranges_from_the_fermi_level": {"−1.5 to 0 eV": 0.88, "−0.3 to 0 eV": 0.45, "0 to 0.3 eV": 0.37, "0 to 1.5 eV": 0.33}, "shares_at_the_fermi_level_percent": {"Y 4d": 38, "Co 3d": 34, "Si 3p": 20, "the rest": 8}, "states_at_the_fermi_level_per_eV_per_atom_of_its_element": {"Y 4d": 0.54, "Co 3d": 0.97, "Si 3p": 0.19}}, "structure": {"cell": {"a": 7.932, "c": 4.048}, "sites": [["Y", "1a", 0, 0, 0], ["Y", "3f", 0.5, 0, 0], ["Co", "2d", "1/3", "2/3", 0.5], ["Si", "6m", 0.1723, 0.3446, 0.5]], "relaxed_in": "r²SCAN", "starting_structure": "a guess, made by putting other elements into another crystal's structure, and relaxing or resizing it with learned potentials"}, "ground_state": {"method": "r²SCAN", "program": "our DFT code", "energy_above_hull_meV_per_atom": 23, "magnetic_order": "none"}, "notes_on_the_results": {"notes": ["Within 1.5 eV of the Fermi level the density of states, per eV and atom and averaged over about 0.1 eV, is highest (1.24) at −0.60 eV. It stays above half of that from −2.03 to −0.38 eV, which reaches beyond those 1.5 eV. Within 1.5 eV of the Fermi level it is lowest (0.22) at +1.40 eV."]}, "run_times": {"this_property": ["Our DFT code, r²SCAN single point with density of states (12 atoms, 225 k-points, 1,600-point k-mesh for the density of states): 24 s on 16 vCPUs (Intel Xeon)."]}}